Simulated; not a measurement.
{"material": "amorphous Al₇₅Mg₁₉La₆ oxide", "nominal_atomic_percent": {"Al": 31.19, "La": 2.49, "Mg": 7.9, "O": 58.42}, "how_its_cells_were_made": "The learned potential PET-MAD-S 1.6 cooled 6 melts of about 101 atoms (starting temperature 3100 to 3400 K) at 67 to 75 K/ps, with its pressure corrected to DFT's, to 45% of their starting temperature, and then to 300 K in a few ps. VASP, in r²SCAN+rVV10 without spin, then relaxed each glass's atoms and volume at 0 K. Springs kept the hot anions from pairing. So fast a quench leaves more disorder than a real glass has, and the composition may really crystallise or unmix.", "cell": "Number 6 of 6. One cell's values scatter about the glass's.", "atoms_in_the_cell": {"Al": 32, "La": 2, "Mg": 8, "O": 59}, "structure": {"method": "A learned potential's quench, last relaxed in r²SCAN+rVV10 by our DFT code.", "cubic_cell_side_angstrom": 10.303, "positions_angstrom": {"Al": [[1.61, 8.77, 0.5], [0.52, 2.29, 5.22], [4.69, 7.34, 9.51], [6.26, 0.29, 1.22], [8.34, 0.83, 4.38], [8.29, 5.68, 8.75], [2.04, 7.13, 3.34], [5.79, 4.56, 7.18], [9.99, 9.12, 8.36], [7.29, 6.76, 1.32], [3.69, 10.25, 2.68], [3.08, 1.81, 4.82], [3.2, 8.92, 5.02], [3.94, 4.96, 3.12], [0.46, 3.64, 10.27], [0.9, 4.17, 3.07], [5.72, 0.57, 6.15], [5.13, 1.98, 8.93], [3.04, 2.68, 1.36], [8.48, 3.78, 5.06], [5.69, 2.4, 3.62], [3.53, 10.18, 9.71], [0.36, 0.95, 0.06], [9.38, 6.64, 3.7], [0.22, 9.2, 5.33], [8.37, 7.48, 6.47], [5.23, 7.74, 6.56], [2.97, 4.3, 8.8], [5.01, 7.78, 2.27], [8.94, 9.24, 1.69], [3.2, 5.94, 6.04], [2.09, 1.44, 7.98]], "La": [[8.28, 2.2, 8.31], [8.15, 3.32, 1.78]], "Mg": [[6.46, 5.67, 4.6], [10.27, 6.41, 0.51], [7.19, 8.57, 9.31], [2.79, 5.8, 0.78], [0.32, 4.6, 7.53], [5.64, 4.46, 10.11], [1.96, 7.61, 7.98], [6.92, 8.82, 4.17]], "O": [[5.62, 8.02, 8.22], [6.24, 1.27, 7.64], [2.88, 0.17, 4.24], [8.41, 8.64, 7.77], [1.9, 1.55, 6.24], [3.89, 1.81, 2.66], [4.94, 5.84, 6.27], [8.33, 5.31, 4.09], [10.27, 4.56, 1.51], [1.51, 3.02, 8.53], [6.79, 7.43, 5.71], [2.92, 9.85, 1.16], [8.31, 9.96, 3.11], [0.67, 5.92, 3.64], [9.73, 3.24, 6.31], [1.49, 8.38, 4.49], [4.05, 5.73, 9.5], [1.57, 5.04, 9.86], [0.2, 9.79, 1.13], [5.8, 7.68, 0.56], [9.23, 7.96, 4.96], [3.21, 8.36, 9.48], [4.85, 9.35, 5.74], [3.27, 7.69, 6.41], [7.06, 4.17, 6.09], [4.86, 1.79, 5.12], [6.52, 7.21, 3.02], [3.05, 5.86, 4.32], [9.69, 0.43, 8.86], [2.6, 4.25, 2.18], [3.91, 3.18, 10.23], [1.74, 0.25, 9.36], [5.39, 9.62, 2.46], [7.54, 2.42, 4.24], [9.42, 4.4, 9.16], [9.47, 2.27, 0.18], [9.99, 0.62, 5.04], [5.35, 4.14, 3.65], [5.13, 0.47, 10.18], [9.14, 6.1, 7.23], [6.43, 1.75, 2.14], [7.2, 0.04, 5.4], [3.75, 0.96, 8.24], [3.63, 8.22, 3.38], [0.57, 7.98, 9.48], [7.66, 9.7, 0.57], [0.75, 8.93, 6.98], [4.48, 3.58, 7.86], [6.91, 5.08, 1.19], [6.63, 5.27, 8.54], [9.88, 3.15, 3.81], [2.16, 5.42, 7.32], [6.58, 2.75, 9.74], [4.23, 6.21, 1.96], [1.93, 3.08, 4.34], [1.45, 2.23, 0.87], [8.29, 6.9, 10.05], [8.98, 7.43, 2.1], [1.64, 7.29, 1.55]]}}, "density": {"method": "The volume that VASP's r²SCAN+rVV10 gave after the learned potential's quench.", "known_error": "It was 4% from the measured density (root mean square) in 45 oxide glasses and dense films.", "g_per_cm3": 3.46}, "thermal_conductivity": {"method": "Calculated by the harmonic theory of Allen and Feldman, in r²SCAN+rVV10 without spin, by our plane-wave PAW DFT code. That relaxed the cell's atoms again at its volume, to 0.003 eV/Å, and found its force constants by perturbation theory, at 500 eV and Γ. They were interpolated to 4×4×4 wavevectors, with the long-ranged forces of the Born charges. A mode's diffusivity sums its couplings to the others by the heat flux, and we gave that sum's delta function a Gaussian's standard deviation of 1.4 meV, which is four spacings of the lower half of the modes. The modes have Bose–Einstein statistics, and the structure is frozen at every temperature. Anharmonicity, the long free paths of sound waves, any electrons' heat and a film's interfaces are left out.", "known_error": "It usually reads low, and it failed its check on films. For about 55 bulk oxide glasses at room temperature, it gave a median 0.8 of the measured value, and 0.65 to 1.1 for eight in ten. About a quarter of those were measured as diffusivities, which we multiplied by our own heat capacities. For 19 oxide and nitride films the median was 0.8 too, but that range was 0.5 to 1.6, and it predicted the changes between one laboratory's films no better than assuming none. In–Zn and In–Ga–Zn oxides read 0.45 to 0.75, and no oxide of Hf or Zr could be checked. Other temperatures are nearly unchecked, and the cold values can be much lower still, as Si₃N₄'s was at 100 K.", "at_300_k_w_per_m_k": 1.47, "along_x_y_and_z_at_300_k_w_per_m_k": [1.54, 1.47, 1.41], "by_temperature_w_per_m_k": {"100 K": 0.55, "150 K": 0.887, "200 K": 1.14, "250 K": 1.33, "300 K": 1.47, "400 K": 1.65, "500 K": 1.75, "600 K": 1.81}}, "dielectric_response": {"method": "Perturbation theory in r²SCAN+rVV10 by our DFT code, on a shifted 2×2×2 mesh, with the ions' part from the harmonic modes at Γ. One soft mode can dominate that part in a cell.", "known_error": "These weren't themselves checked against measurements. In 356 oxide cells both constants were a median 2% above those of a method in VASP, whose static constant erred by about 25% against measured oxides. That one was 1.6 to 1.8 times too high for five of nine films with much La or Zr, and only 0.4 to 0.6 of the four highest measured constants, those of Nb₂O₅, SrTa₂O₆, LaLuO₃ and a bismuth borate.", "electronic_dielectric_constant": 2.95, "static_dielectric_constant": 9.99, "mean_born_charges_e": {"Al": 2.75, "La": 3.83, "Mg": 2.06, "O": -1.9}}, "run_times": ["r²SCAN+rVV10 relaxation, perturbation theory with a field and Allen–Feldman sums in our DFT code (101 atoms): 387 s on 16 vCPUs (AMD EPYC)."]}